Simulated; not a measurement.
{"material": "amorphous Zr₆₆Mg₂₄Hf₁₀ oxide", "family": "amorphous high-κ oxides", "design": {"base": "Zr", "second": "Hf", "second_percent": 10, "third": "Mg", "third_percent": 24, "fourth": null, "fourth_percent": 0, "nitrogen": 0}, "nominal_atomic_percent": {"Hf": 3.62, "Mg": 8.7, "O": 63.77, "Zr": 23.91}, "method": "One cell of this glass, which learned potentials quenched from the melt and DFT then relaxed. One cell's values scatter about the glass's. Springs kept the hot anions from pairing. So fast a quench leaves more disorder than a real glass has, and the composition may really crystallise or unmix. VASP then calculated the cells in r²SCAN+rVV10 at one k-point, without spin. A cell counts as relaxed if no force is over 0.15 eV/Å. A learned potential proposes how the ions follow a strain or a field, and directions in which it slides are pinned. That can leave one cell's modulus a fifth too high. The moduli are Voigt's averages, an upper bound. Neighbours are counted within 1.32 times the cation's usual distance to its three nearest anions, and their means are over the cations. The mean bond length averages each kind of bond's median. The formation energy is from the elements' crystals and molecules, whose runs had their own cutoff and k-meshes, with no correction. The electrons' responses are plain r²SCAN's. The spectrum is of independent electrons on a finer mesh, with the empty bands raised by HSE06's shift. Tauc's line is fitted where α is 30,000 to 200,000 per cm, and no gap is given where it ends well below the cells' lowest transitions. The index is at 633 nm, from ε∞ in a finite field, with that spectrum's dispersion.", "check_against_measurements": {"summary": "Against measurements on dense films and bulk glasses of oxides and oxynitrides, this method's mean error, and its root-mean-square error in a change, were: density 1% low and 5% (45 cases); Young's modulus 18% low and 21% (29 cases); index 1% high and 3% (34 cases); dielectric constant κ 3% low and 37% (76 cases); Tauc gap 13% low and 23% (31 cases, and 1 with no value). Over amorphous materials of all sorts, they were 1% high and 2% for 50 bond lengths, and 1% high and 13% for 53 coordination numbers. No formation energy or thermal conductivity was compared.", "properties": {"density": {"bar": "met", "least_change_taken_as_resolved": "12%"}, "Young's modulus": {"bar": "missed, with an error in a change of 21% (23% among films), against a bar of 11% and 64% for predicting no change", "least_change_taken_as_resolved": "26%"}, "refractive index": {"bar": "missed, with an error in a change of 4.1% among films, against a bar of 3.5% and 19% for predicting no change", "least_change_taken_as_resolved": "7%"}, "dielectric constant κ": {"bar": "missed, with an error in a change of 37% (45% among films), against a bar of 15% and 90% for predicting no change", "least_change_taken_as_resolved": "57%"}, "Tauc gap": {"bar": "missed, with an error in a change of 23%, against a bar of 9% and 39% for predicting no change", "least_change_taken_as_resolved": "26%"}, "mean bond length": {"bar": "missed, with an error in a change of 2.7% among films, against a bar of 2% and 22% for predicting no change", "least_change_taken_as_resolved": "4%"}, "mean coordination number": {"bar": "missed, with an error in a change of 13% (15% among films), against a bar of 10% and 69% for predicting no change", "least_change_taken_as_resolved": "17%"}}}, "known_limit": "In the comparison with measurements, five of nine films with much La or Zr had a calculated κ of 1.6 to 1.8 times the measured one, though two of LaLuO₃ had a third too little. So a rise in κ that comes from adding either may not be real.", "atoms_in_the_cell": {"Hf": 4, "Mg": 9, "O": 65, "Zr": 24}, "density_g_per_cm3": 5.447, "youngs_modulus_gpa": 149.248, "mean_coordination": 6.027, "mean_bond_length_angstrom": 2.107, "formation_energy_ev_per_atom": -3.544, "static_dielectric_constant": 22.506, "refractive_index": 2.076, "tauc_gap_ev": 5.405, "bulk_modulus_gpa": 119.176, "shear_modulus_gpa": 57.791, "electronic_dielectric_constant": 4.172, "hse06_gap_between_levels_at_gamma_ev": 5.29, "failures": [], "structure_from_the_learned_potential": {"cubic_cell_side_angstrom": 10.838, "positions_angstrom": {"Hf": [[3.281, 7.929, 5.259], [7.692, 5.921, 4.296], [7.867, 2.798, 6.379], [4.924, 4.908, 6.329]], "Mg": [[10.305, 0.792, 5.431], [9.123, 8.268, 2.82], [2.916, 7.447, 1.676], [1.212, 0.554, 10.151], [7.749, 4.445, 1.321], [5.189, 1.462, 5.618], [8.66, 5.813, 7.096], [6.294, 6.974, 1.811], [6.033, 7.604, 7.852]], "O": [[4.799, 7.93, 1.201], [1.885, 9.059, 6.173], [1.814, 1.299, 1.063], [2.712, 7.561, 10.583], [1.654, 6.821, 8.426], [1.973, 5.487, 1.556], [0.286, 3.986, 8.139], [3.995, 4.718, 4.539], [9.441, 1.646, 7.136], [0.087, 5.32, 3.319], [4.45, 3.04, 1.349], [4.285, 0.009, 6.954], [6.708, 2.463, 2.436], [6.16, 3.392, 5.212], [8.323, 4.0, 8.034], [2.719, 9.504, 1.838], [8.892, 6.357, 1.911], [0.382, 9.817, 0.412], [10.759, 6.957, 0.028], [5.12, 6.16, 8.924], [5.646, 3.794, 7.912], [4.554, 9.227, 4.4], [10.355, 6.687, 6.894], [4.184, 1.782, 3.929], [9.527, 8.827, 9.491], [7.802, 10.76, 9.179], [6.715, 9.17, 6.789], [6.75, 1.202, 6.765], [5.392, 9.058, 9.219], [1.584, 6.635, 5.343], [7.015, 3.322, 10.594], [9.749, 0.316, 2.009], [8.703, 1.945, 4.618], [2.26, 1.545, 8.777], [7.453, 0.573, 0.961], [1.306, 1.01, 6.224], [4.493, 6.989, 6.446], [0.175, 8.924, 3.489], [4.794, 0.109, 1.1], [6.137, 0.24, 3.957], [6.885, 6.032, 0.209], [3.122, 4.831, 7.529], [9.854, 9.833, 6.196], [3.672, 2.593, 6.381], [8.258, 8.686, 0.993], [2.607, 9.848, 9.536], [8.894, 4.466, 5.316], [9.133, 4.9, 10.456], [8.312, 9.866, 3.801], [9.363, 3.634, 2.189], [6.486, 5.111, 2.817], [7.771, 6.671, 8.654], [2.315, 0.194, 3.835], [0.326, 1.697, 3.886], [6.711, 7.602, 3.638], [0.501, 3.645, 0.127], [6.811, 5.92, 6.105], [0.538, 10.088, 8.429], [10.077, 1.171, 9.813], [3.18, 7.023, 3.486], [3.239, 4.024, 10.034], [5.119, 1.405, 9.391], [1.162, 3.963, 5.291], [9.092, 7.306, 4.647], [2.272, 3.356, 3.001]], "Zr": [[8.683, 7.136, 10.536], [1.086, 5.381, 6.987], [2.089, 5.321, 3.708], [0.909, 8.436, 9.721], [10.175, 3.483, 3.976], [9.058, 10.387, 0.195], [5.905, 1.806, 0.472], [2.25, 2.126, 4.797], [0.916, 10.574, 2.375], [5.182, 3.516, 3.251], [9.916, 3.256, 9.423], [2.327, 10.677, 7.452], [7.967, 0.869, 2.986], [4.111, 10.664, 3.027], [6.796, 4.899, 9.319], [2.35, 3.205, 0.985], [3.749, 2.76, 8.403], [6.67, 9.259, 4.774], [6.009, 10.697, 8.155], [10.627, 5.282, 1.264], [10.767, 8.176, 5.447], [3.233, 5.95, 9.391], [9.487, 10.663, 8.037], [4.157, 9.315, 10.807]]}}, "structure_relaxed_by_dft": {"cubic_cell_side_angstrom": 10.826, "positions_angstrom": {"Hf": [[3.28, 7.913, 5.247], [7.705, 5.914, 4.247], [7.856, 2.807, 6.376], [4.923, 4.892, 6.318]], "Mg": [[10.303, 0.816, 5.46], [9.12, 8.254, 2.823], [2.897, 7.452, 1.67], [1.207, 0.553, 10.14], [7.734, 4.431, 1.319], [5.203, 1.457, 5.602], [8.634, 5.83, 7.058], [6.264, 6.951, 1.813], [6.023, 7.599, 7.851]], "O": [[4.789, 7.925, 1.188], [1.89, 9.053, 6.163], [1.817, 1.293, 1.066], [2.695, 7.572, 10.57], [1.648, 6.823, 8.41], [1.979, 5.468, 1.536], [0.309, 3.994, 8.152], [3.99, 4.719, 4.528], [9.43, 1.665, 7.159], [0.086, 5.32, 3.312], [4.446, 3.041, 1.337], [4.277, 0.034, 6.94], [6.703, 2.462, 2.429], [6.151, 3.365, 5.196], [8.329, 4.017, 8.018], [2.719, 9.496, 1.843], [8.85, 6.322, 1.963], [0.38, 9.806, 0.413], [10.732, 6.956, 0.052], [5.12, 6.139, 8.905], [5.659, 3.773, 7.893], [4.564, 9.208, 4.409], [10.349, 6.676, 6.884], [4.186, 1.772, 3.917], [9.5, 8.824, 9.469], [7.775, 10.759, 9.19], [6.727, 9.163, 6.798], [6.756, 1.194, 6.76], [5.363, 9.048, 9.2], [1.588, 6.628, 5.325], [7.018, 3.312, 10.571], [9.742, 0.328, 2.014], [8.71, 1.939, 4.637], [2.257, 1.55, 8.773], [7.442, 0.553, 0.98], [1.311, 1.034, 6.238], [4.487, 6.978, 6.44], [0.182, 8.911, 3.488], [4.788, 0.114, 1.103], [6.14, 0.243, 3.965], [6.877, 6.03, 0.209], [3.121, 4.832, 7.522], [9.838, 9.835, 6.186], [3.69, 2.619, 6.362], [8.27, 8.667, 1.001], [2.598, 9.836, 9.503], [8.883, 4.46, 5.297], [9.119, 4.9, 10.45], [8.305, 9.843, 3.787], [9.344, 3.618, 2.195], [6.462, 5.101, 2.804], [7.765, 6.667, 8.637], [2.318, 0.181, 3.854], [0.331, 1.683, 3.882], [6.702, 7.589, 3.629], [0.484, 3.625, 0.13], [6.804, 5.894, 6.07], [0.523, 10.079, 8.413], [10.062, 1.158, 9.812], [3.186, 7.014, 3.469], [3.235, 4.031, 10.017], [5.107, 1.404, 9.387], [1.161, 3.956, 5.282], [9.077, 7.307, 4.655], [2.273, 3.341, 2.995]], "Zr": [[8.663, 7.126, 10.519], [1.087, 5.369, 6.968], [2.092, 5.316, 3.686], [0.89, 8.424, 9.703], [10.177, 3.478, 3.974], [9.05, 10.379, 0.201], [5.908, 1.795, 0.475], [2.262, 2.119, 4.795], [0.908, 10.575, 2.378], [5.167, 3.511, 3.242], [9.901, 3.24, 9.406], [2.324, 10.654, 7.452], [7.963, 0.872, 2.993], [4.109, 10.641, 3.033], [6.797, 4.892, 9.301], [2.348, 3.205, 0.973], [3.747, 2.761, 8.389], [6.676, 9.24, 4.778], [5.997, 10.691, 8.149], [10.601, 5.272, 1.263], [10.76, 8.175, 5.446], [3.229, 5.961, 9.38], [9.453, 10.645, 8.032], [4.142, 9.318, 10.797]]}}, "run_times": ["melt and quench on the learned potential PET-MAD-S 1.6 (with VASP's single points, to correct its pressure), 6 runs (99 to 102 atoms): 5,035 to 9,952 s each on 4 vCPUs (AMD EPYC).", "r²SCAN+rVV10 relaxation in VASP, 6 runs (99 to 102 atoms): 313 to 1,169 s each on 16 vCPUs (AMD EPYC).", "r²SCAN response to a field in VASP, 4 runs (99 to 102 atoms): 1,232 to 2,165 s each on 16 vCPUs (AMD EPYC).", "r²SCAN+rVV10 force constants in VASP, 4 runs (99 to 102 atoms): 496 to 1,170 s each on 16 vCPUs (AMD EPYC, Intel Xeon).", "r²SCAN+rVV10 elastic constants in VASP, 6 runs (99 to 102 atoms): 787 to 1,152 s each on 16 vCPUs (AMD EPYC).", "HSE06 levels in VASP, 4 runs (99 to 102 atoms): 205 to 308 s each on 16 vCPUs (AMD EPYC).", "r²SCAN optical spectrum in VASP, 4 runs (99 to 102 atoms): 595 to 1,046 s each on 16 vCPUs (AMD EPYC)."]}